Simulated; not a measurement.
{"formula": "Sc6IrO12", "space_group": "R-3", "property": "effective masses", "method": {"name": "r²SCAN without spin–orbit coupling or phonons, as the bare bands' conductivity masses, averaged over each edge's carriers at 300 K", "program": "The DFT code and BoltzTraP2 26.3.1"}, "notes": ["A carrier's mass is the harmonic mean over directions.", "The distance to the next band is the least at one k-point, among the states within 0.1 eV of the edge.", "The masses are averaged over magnetic domains.", "Spin–orbit coupling on its heavy atoms can change the masses markedly.", "The moments are held in their order, which a real crystal may have lost at 300 K. Another order, even of nearly the same energy, can halve or double a heavy mass.", "Values are capped at 50 mₑ. A heavier mass is only rough, and the interpolation's noise can make it far too light.", "The remaining notes are on the crystal's structure and ground state.", "With spin–orbit coupling a gap in r²SCAN is usually too narrow, so it needn't be nearer the real one than the gap without.", "The magnetic orders were compared without spin–orbit coupling, which is strong on Ir, and can change which is lowest.", "r²SCAN can choose the wrong magnetic order, or give one to a crystal that really has none."], "caution": "Some of these results are doubtful; see the notes after them.", "values": {"electron_mass_mₑ": 33, "electron_masses_by_direction_mₑ": {"in the ab plane": 28, "along c": "over 50"}, "electron_density_of_states_mass_mₑ": 17, "effective_density_of_conduction_states_at_300_K_per_cm3": 1.8e+21, "distance_to_the_next_conduction_band_of_its_spin_eV": 0.01, "hole_mass_mₑ": 4.1, "hole_masses_by_direction_mₑ": {"in the ab plane": 3.7, "along c": 5.1}, "hole_density_of_states_mass_mₑ": 4.0, "effective_density_of_valence_states_at_300_K_per_cm3": 2e+20, "distance_to_the_next_valence_band_of_its_spin_eV": 0.06}, "structure": {"cell": {"a": 9.237, "c": 8.721}, "sites": [["Sc", "18f", 0.0343, 0.2498, 0.64], ["Ir", "3a", 0, 0, 0], ["O", "18f", 0.0271, 0.188, 0.8815], ["O", "18f", 0.0252, 0.2177, 0.3953]], "relaxed_in": "r²SCAN", "starting_structure": "a calculated one from the Alexandria database"}, "ground_state": {"method": "r²SCAN", "program": "dft", "energy_above_hull_meV_per_atom": 4, "magnetic_order": "antiferromagnetic"}, "notes_on_the_results": {"notes": ["Electrons: 28.0 mₑ in the ab plane and 51 along c, with a harmonic mean of 32.9. Their density-of-states mass, with all bands and valleys, is 17.5 mₑ. At the edge's own wavevector, the next band of its spin lies 0.22 eV higher. Among the states within 0.1 eV of the edge, that vertical distance falls to about 0.01 eV.", "The gap of these bands, 0.95 eV, is well under HSE06's, 2.11, so their edges may be other states than the real ones, or have other shapes.", "The magnetic cell is twice as large as the crystal's primitive cell. That folds the bands, so the next band can be the same one, brought from another wavevector.", "The remaining notes are on the crystal's structure and ground state.", "The ground state's band edges weren't searched for again with spin–orbit coupling, so its gap with that may be too wide.", "Without a U, the gap in r²SCAN of a compound with moments on an open d shell can be several times too narrow."], "on_the_method": {"known_error": "We have no test on magnets or on bands as narrow as its electrons' and holes', whose masses depend strongly on the functional, and whose real carriers often hop as small polarons."}}, "run_times": {"this_property": ["r²SCAN single point with band energies, 4 runs (38 atoms, 80 k-points, spin-polarised): from 74 s (bands at 71 k-points) to 12 min (bands at 300 k-points) on 16 vCPUs, summing to 19 min.", "BoltzTraP2, band interpolation and Boltzmann transport (38 atoms, 12 bands, 331 irreducible k-points): 5 s on 4 vCPUs (AMD EPYC).", "Together these used 5.1 vCPU-hours."]}}